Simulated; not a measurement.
{"formula": "Rb2CdNpO6", "space_group": "Fm-3m", "property": "plasma frequency and Fermi velocity", "method": {"name": "r²SCAN", "program": "The DFT code and BoltzTraP2 26.3.1", "known_error": "In our tests on 28 metals, its plasma frequencies missed the measured ones by 13% in the median and were mostly too high, most of all in the magnets Fe and FeSn, at 1.7 and 2.6 times the measured."}, "notes": ["BoltzTraP2 interpolated the bands from 120 irreducible k-points. The sums over the Fermi surface are at 300 K, without spin–orbit coupling. The plasma frequency is Drude's, unscreened. All electrons are taken to have one mean free path λ, which isn't calculated. Correlations that make electrons heavier are left out.", "In reality an actinide's 5f bands are much changed by spin–orbit coupling and by correlation, which are left out, so these figures are only a rough guide wherever those bands reach the Fermi level.", "These are the figures of the magnetic order that is given, and can change much with that order.", "The remaining notes are on the crystal's structure and ground state.", "Without a U, r²SCAN can turn an insulating oxide or halide with moments into a metal.", "r²SCAN can give a metal moments that are too large, or that the real one lacks, and can choose the wrong order."], "caution": "The crystal's structure or ground state is in some doubt; see the notes after the results.", "values": {"plasma_frequency_eV": 1.85, "rms_fermi_velocity_1e5_m_per_s": 2.23, "resistivity_times_mean_free_path_1e-16_ohm_m2": 33.1, "spin_polarisation_of_current_percent": -97}, "structure": {"cell": {"a": 8.551}, "sites": [["Rb", "8c", 0.25, 0.25, 0.25], ["Cd", "4a", 0, 0, 0], ["Np", "4b", 0.5, 0.5, 0.5], ["O", "24e", 0.2674, 0, 0]], "relaxed_in": "r²SCAN", "starting_structure": "a calculated one from the Alexandria database"}, "ground_state": {"method": "r²SCAN", "program": "dft", "energy_above_hull_meV_per_atom": 105, "magnetic_order": "ferromagnetic", "kind_of_order_is_decided_in_this_method": false}, "notes_on_the_results": {"notes": ["The mean plasma frequency is 0.22 eV for the majority spin and 1.84 eV for the minority spin, which add in squares. In these sums the two spins have 0.04 and 0.38 states per eV and atom, with root-mean-square velocities of 0.87 and 2.32 × 10⁵ m/s. With one relaxation time, the current's spin polarisation is 97%, in favour of the minority spin.", "The remaining notes are on the crystal's structure and ground state.", "The magnetic order is undecided, since the lowest states are too close to rank with confidence.", "Spin–orbit coupling takes the ground state's density of states at the Fermi level from 0.46 to 0.56 per eV per atom."]}, "run_times": {"this_property": ["r²SCAN single point with band energies (10 atoms, 8×8×8 k-mesh, bands at 29 k-points, spin-polarised): 45 s on 4 vCPUs (Intel Xeon).", "r²SCAN single point with band energies, 4 runs (10 atoms, 8×8×8 k-mesh, spin-polarised): from 12 s (bands at 120 k-points) to 22 s (bands at 320 k-points) on 16 vCPUs, summing to 68 s.", "BoltzTraP2, band interpolation and Boltzmann transport, 3 runs (10 atoms): from 5 s (6 bands, 56 irreducible k-points) to 7 s (6 bands, 120 irreducible k-points) on 4 vCPUs (AMD EPYC), summing to 19 s.", "Together these used 22 vCPU-minutes."]}}